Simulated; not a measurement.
{"formula": "TlNpVO6", "space_group": "C2", "property": "relaxed structure and formation energy", "method": {"name": "r²SCAN", "program": "dft", "known_error": "On compounds of Pa to Cm in our tests, with or without rVV10, it missed over 50 measured formation enthalpies by 0.07 to 0.08 eV per atom and 147 volumes by 2.2% on average."}, "notes": ["A learned potential took the relaxation's first steps, and DFT finished it. No distortion of lower symmetry was looked for, except any that an order of spins or orbitals brings, so the crystal may be unstable against one.", "The values with spin–orbit coupling rest on a further run, with no atom moved and the spins started along c. All the others leave it out. With Pa to Cm we haven't tested the coupling's effect on the formation energy against measurement, and it can differ much between functionals and between programs.", "The hull is built from a list of measured and predicted phases of these elements, in the same method. Most of those were relaxed by a learned potential and then loosely by DFT, which in a few left the potential's cell as it was.", "In our tests the cohesive energies of 22 transition metals missed by 0.4 eV per atom on average, and a compound carries its elements' errors in proportion.", "In our tests the cohesive energies of Th to Cm missed by up to 1 eV per atom.", "Without spin–orbit coupling, which lowers free atoms of Tl, Pb, Bi and Po, the cohesive energy is too high.", "A label such as O1 counts that element's sites, in the structure's order.", "The formation energy is relative to hcp Tl, α-Np, bcc V and O₂ molecules.", "Our list of phases has no other structure of this formula, so none was compared.", "A partly filled 5f shell has several states in r²SCAN, and a calculation can end in one that is up to 0.1 eV per atom above the lowest, with another gap and another ranking of the magnetic orders.", "The moments on neptunium are the spins alone, without the orbital moment, which opposes the spin and is usually as large or larger. The real moments on neptunium, and their order, may be quite different, or they may vanish.", "Neptunium has no stable isotope, so this crystal is radioactive.", "With spin–orbit coupling a gap in r²SCAN is usually too narrow, so it needn't be nearer the real one than the gap without.", "r²SCAN can choose the wrong magnetic order, or give one to a crystal that really has none."], "caution": "Some of these results are doubtful; see the notes after them.", "structure": {"cell": {"a": 4.992, "b": 11.118, "c": 5.958, "beta": 96.05}, "sites": [["Tl", "2a", 0, 0, 0], ["Np", "2b", 0, 0.7067, 0.5], ["V", "2b", 0, 0.4271, 0.5], ["O", "4c", 0.1428, 0.5296, 0.3374], ["O", "4c", 0.254, 0.7073, 0.7329], ["O", "4c", 0.2437, 0.8473, 0.3473]], "relaxed_in": "r²SCAN", "before_relaxation": {"source": "a calculated one from the Alexandria database", "space_group": "C2", "cell": {"a": 5.171, "b": 11.078, "c": 6.057, "beta": 95.18}, "sites": [["Tl", "2a", 0, 0, 0], ["Np", "2b", 0, 0.7006, 0.5], ["V", "2b", 0, 0.4175, 0.5], ["O", "4c", 0.1427, 0.5235, 0.3387], ["O", "4c", 0.2451, 0.7013, 0.7344], ["O", "4c", 0.2459, 0.838, 0.3479]]}}, "values": {"formation_energy_eV_per_atom": -2.48, "energy_above_hull_meV_per_atom": 15, "cohesive_energy_eV_per_atom": 5.61, "band_gap_eV": 1.22, "gap_is_direct": false, "least_direct_gap_eV": 1.24, "density_g_per_cm3": 5.94, "volume_Å3_per_atom": 18.27, "magnetic_order": "ferromagnetic", "kind_of_order_is_decided_in_this_method": false, "net_moment_μB_per_formula_unit": 1.0, "formation_energy_with_spin_orbit_eV_per_atom": -2.472, "band_gap_with_spin_orbit_eV": 0.95, "dimensions_of_bonding": 3, "is_polar": true, "nearest_neighbours_Å": {"V–O": 1.7, "Np–O": 1.78, "Tl–O": 2.84}, "neighbours": {"Tl": "6 O (2 at 2.84, 2 at 2.85 and 2 at 2.99 Å) [TlO₆ octahedron, angles 78 to 109°]", "Np": "6 O (2 at 1.78, 2 at 2.23 and 2 at 2.34 Å, the nearest two 180° apart)", "V": "4 O (2 at 1.70 and 2 at 1.73 Å) [VO₄ tetrahedron, angles 96 to 118°]", "O1": "1 V at 1.70 Å, 1 Np at 2.34 Å and 1 Tl at 2.84 Å", "O2": "1 Np at 1.78 Å and 1 Tl at 2.99 Å", "O3": "1 V at 1.73 Å, 1 Np at 2.23 Å and 1 Tl at 2.85 Å"}, "shortest_distances_of_other_pairs_Å": {"Np–V": 3.11, "Tl–V": 3.77}, "lowest_mixture_of_other_formulas": [{"formula": "Tl3V5O14", "space_group": "P31m", "share_of_atoms": 0.489, "formation_energy_eV_per_atom": -2.242, "structure_is_from": "the Materials Project"}, {"formula": "NpO3", "space_group": "I4/mcm", "share_of_atoms": 0.267, "formation_energy_eV_per_atom": -2.971, "structure_is_by_analogy": true}, {"formula": "Tl2Np2O7", "space_group": "Imma", "share_of_atoms": 0.244, "formation_energy_eV_per_atom": -2.484, "structure_is_by_analogy": true}], "energy_above_that_mixture_meV_per_atom": 15}, "notes_on_the_results": {"notes": ["Another state ties with parallel spins, which are shown by convention.", "The lowest orders that were compared lie within 1 meV per magnetic atom of each other, so in this method the crystal would order only below about 10 K, if at all, unless other pairs of spins couple more strongly.", "Through its 6 O, Tl shares corners with 6 Np and 4 V. Through its 6 O, Np shares an edge with 1 V, and corners with 6 Tl and 2 V. Through its 4 O, V shares an edge with 1 Np, and corners with 4 Tl and 2 Np.", "The magnetic order is undecided, since the lowest states are too close to rank with confidence.", "The gap depends on the order: in r²SCAN and on the same k-points, another state, with opposed spins and no net moment, has a gap that is 0.10 eV wider.", "The band gap is indirect, from the zone-boundary point k = (0, 1, 0) to the zone-boundary point k = (0, 0, 0.5). Both edges of the gap belong to the majority spin. The least direct gap within one spin lies at the zone-boundary point k = (0, 0, 0.5). r²SCAN puts the filled 5f levels of neptunium too high and the empty ones too low, so the real gap may be much wider than r²SCAN's, as it was by 1.5 to 2 eV in our tests of three dioxides. Here k is in the reciprocal axes of the conventional cell."]}, "run_times": {"relaxation_and_ground_state": ["The learned potential PET-OMat, first guess at the structure, which DFT may not use (9 atoms): 9 s on 4 vCPUs (AMD EPYC).", "r²SCAN single point, 11 runs: from 14 s (9 atoms, 45 k-points, light settings) to 53 s (18 atoms, 24 k-points, spin-polarised, light settings) on 4 vCPUs (Intel Xeon), summing to 5.3 min.", "r²SCAN single point, 6 runs (spin-polarised): from 14 s (9 atoms, 60 k-points) to 38 s (18 atoms, 24 k-points, light settings) on 16 vCPUs, summing to 2.4 min.", "r²SCAN relaxation, 4 runs (spin-polarised): from 60 s (9 atoms, 240 k-points, 2 steps) to 2.6 min (18 atoms, 120 k-points, 2 steps) on 16 vCPUs (Intel Xeon), summing to 7.0 min.", "r²SCAN single point with band energies, 2 runs (9 atoms, 240 k-points, spin-polarised): 41 s (bands at 10 k-points) and 51 s (bands at 127 k-points) on 16 vCPUs (Intel Xeon).", "r²SCAN single point with band energies (9 atoms, 45 k-points, bands at 17 k-points, spin-polarised): 52 s on 4 vCPUs (Intel Xeon).", "r²SCAN+SOC single point with band energies, 2 runs (9 atoms, 45 k-points): 71 s (bands at 17 k-points) and 5.5 min (with a search for the band edges over many further k-points) on 16 vCPUs (Intel Xeon).", "Together these used 5.1 vCPU-hours."]}}